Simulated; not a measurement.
{"formula": "C10H10N2O3", "space_group": "P-1", "property": "refractive index and optical absorption", "method": {"name": "r²SCAN+rVV10 by independent particles, moved to HSE06's gap, without excitons, local fields, phonons or spin–orbit coupling", "program": "dft", "known_error": "In our tests on three crystals of molecules or rare-gas atoms the refractive index was 6 to 9% too high, partly because their relaxed cells are denser than the measured ones."}, "notes": ["Local fields, which are strong in a molecule or a molecular ion, would lower the index most along its bonds, and can halve the birefringence, though they hardly changed a carbonate's.", "The onsets rest on HSE06's gap, which is too narrow in such crystals, and leave out excitons, which lower a real edge and so take back much of that error, or reverse it. In our two tests, that gap lay 0.3 and 0.4 eV above the measured edge of absorption.", "Coordinates of k are in the reciprocal axes of the conventional cell.", "The remaining notes are on the crystal's structure and ground state.", "In a crystal of molecules, the gap in r²SCAN+rVV10 was typically 35 to 45% narrower than by G₀W₀ in our tests."], "values": {"refractive_index_at_long_wavelengths": 1.9, "electronic_permittivity": 3.62, "refractive_index_at_589_nm": 2.0, "refractive_index_at_589_nm_by_polarisation": {"at 24° from b": 1.55, "at 38° from c": 2.14, "at 44° from a": 2.24}, "birefringence_at_long_wavelengths": 0.555, "birefringence_at_589_nm": 0.686, "abbe_number": 11, "onset_of_direct_absorption_at_1_per_μm_eV": 3.21, "onset_above_band_gap_eV": 0.16, "onset_of_direct_absorption_at_10_per_μm_eV": 3.25, "direct_absorption_at_589_nm_per_μm": 0, "efficiency_of_an_ideal_solar_cell_0.5_μm_thick_by_direct_absorption_percent": 2.6}, "structure": {"cell": {"a": 7.445, "b": 7.213, "c": 8.632, "alpha": 65.92, "beta": 86.34, "gamma": 83.4}, "sites": [["C", "2i", 0.0099, 0.2261, 0.1986], ["C", "2i", 0.1044, 0.2054, 0.058], ["C", "2i", 0.107, 0.185, 0.3455], ["C", "2i", 0.1622, 0.6896, 0.1033], ["C", "2i", 0.1801, 0.7055, 0.817], ["C", "2i", 0.2483, 0.6454, 0.2712], ["C", "2i", 0.2614, 0.6679, 0.9712], ["C", "2i", 0.2889, 0.1211, 0.3534], ["C", "2i", 0.29, 0.1398, 0.0677], ["C", "2i", 0.3797, 0.0961, 0.215], ["H", "2i", 0.0396, 0.2043, 0.4537], ["H", "2i", 0.0911, 0.2481, 0.8064], ["H", "2i", 0.2109, 0.388, 0.5604], ["H", "2i", 0.2198, 0.6909, 0.5829], ["H", "2i", 0.3602, 0.0927, 0.4674], ["H", "2i", 0.3597, 0.1263, 0.9582], ["H", "2i", 0.3864, 0.312, 0.6619], ["H", "2i", 0.4042, 0.6205, 0.9892], ["H", "2i", 0.404, 0.6064, 0.7133], ["H", "2i", 0.5223, 0.0424, 0.2244], ["O", "2i", 0.1418, 0.6508, 0.3883], ["O", "2i", 0.2694, 0.2691, 0.6516], ["O", "2i", 0.4167, 0.606, 0.277], ["N", "2i", 0.0155, 0.2503, 0.911], ["N", "2i", 0.2765, 0.6788, 0.6915]], "relaxed_in": "r²SCAN+rVV10", "starting_structure": "a measured one from the Crystallography Open Database"}, "ground_state": {"method": "r²SCAN+rVV10", "program": "dft", "energy_above_hull_meV_per_atom": 137, "magnetic_order": "none"}, "notes_on_the_results": {"notes": ["Every transition is moved up by 0.67 eV, which makes the least direct gap 3.21 eV, as in HSE06. The band gap in HSE06 is 3.05 eV, and without phonons nothing is absorbed between the two.", "The transition across r²SCAN+rVV10's least direct gap, at a point near k = (0, 0.11, 0.36), is weak: its Kane energy 2|p|²/m is 0.45 eV, as a mean over polarisations. The first transition at that point whose mean Kane energy is 1 eV or more lies 1.51 eV higher. But absorption is strong just above that gap, so the transition across the least direct gap doesn't describe the edge.", "Some polarisation reaches 1 per μm at 3.21 eV, and at 4.22 eV all of them do, a spread of 1.01 eV. The first polarisation lies at 47° from c and the last at 20° from b, 79° apart.", "Up to 10 eV, the mean ε₂, smoothed by 0.1 eV, has peaks of 2.2 at 3.8 eV, 6.3 at 4.9 eV, 2.9 at 5.6 eV and 1.3 at 8.1 eV.", "Sunlight (AM1.5G) offers 1.6 mA/cm² above the band gap of 3.05 eV, of which a film 500 nm thick on a mirror, with no reflection at its front, absorbs 1.0 by direct transitions. With only the radiative loss of a perfect absorber with that gap, a film's efficiency would be 2.6%.", "The remaining notes are on the crystal's structure and ground state.", "Its volume ends 7% smaller than in the measured structure from which it began. The calculation leaves out thermal and zero-point expansion."]}, "run_times": {"this_property": ["HSE06 single point with band energies (50 atoms, 24 k-points, bands at 5 k-points): 38 s on 16 vCPUs (AMD EPYC).", "r²SCAN+rVV10 single point with independent-particle optics (50 atoms, 48 k-points, 188 bands, k·p interpolation between the k-points): 22 s on 16 vCPUs (AMD EPYC).", "r²SCAN+rVV10 single point with independent-particle optics (50 atoms, 48 k-points, 1 k-point for the optics, 67 empty bands): 35 s on 16 vCPUs (Intel Xeon).", "Together these used 25 vCPU-minutes."]}}